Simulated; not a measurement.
{"formula": "Ag2B2SeS3", "space_group": "C2", "property": "point defect", "of": {"defect": "S on B's site"}, "method": {"name": "r²SCAN supercell at one k-point, searched from several starting structures in PBEsol, corrected for its size, and set against HSE06's band edges", "program": "VASP 6.6.1, with our DFT code for the band edges and the permittivity, and pydefect 0.10.1 for the correction"}, "notes": ["Charges from +3 to −3 were calculated, in a supercell of 48 atoms whose images lie 9.8 Å apart. There, at one mean-value k-point, away from Γ, VASP relaxed 30 defect structures with PBEsol, and then, with r²SCAN, the best at each charge that the defect held. A relaxation stops, often at its first step in the second functional, once it is predicted to gain under 4 meV more in the first or 8 meV in the second, and that gain is counted. One that runs out of steps may have up to 50 meV left. The size correction (after Kumagai and Oba) uses a static permittivity of 9.3 to 10.5 by axis.", "Only the nearest neighbours are listed, so longer bonds may be left out.", "The remaining notes are on the crystal's structure and ground state.", "r²SCAN puts Cu's and Ag's filled d levels too high, so such a compound's gap is typically 0.6 to 1.1 eV too narrow, and can close."], "caution": "Some of these results are doubtful; see the notes after them.", "structure": {"cell": {"a": 10.075, "b": 5.472, "c": 5.699, "beta": 121.21}, "sites": [["Ag", "4c", 0.1391, 0, 0.8991], ["B", "4c", 0.1289, 0.463, 0.3893], ["Se", "2a", 0, 0.6348, 0], ["S", "2b", 0, 0.296, 0.5], ["S", "4c", 0.2593, 0.2235, 0.3529]], "relaxed_in": "r²SCAN", "starting_structure": "a guess, made by putting other elements into a known structure and scaling its cell"}, "values": {"stable_charges": null, "transition_levels": null, "formation_energy_with_fermi_level_at_valence_band_top_eV": null, "formation_energy_with_fermi_level_in_mid_gap_eV": null}, "ground_state": {"method": "r²SCAN", "program": "our DFT code", "energy_above_hull_meV_per_atom": 83, "magnetic_order": "none"}, "notes_on_the_results": {"notes": ["The band edges are HSE06's, by our DFT code, 2.7 eV apart. Aligned by the mean electrostatic potential, HSE06's valence-band top lies 0.46 eV below r²SCAN's, and its conduction-band bottom 0.12 eV above r²SCAN's, whose gap is 2.17 eV with the supercell's settings. Unless it is said below, a deep level stays put while those edges move, so its depth changes by that edge's shift.", "The defect's levels aren't settled, since at a charge of −2 the whole cell rearranged. Started from the same rearrangement, the perfect supercell gains nothing that matters in PBEsol, so the rearrangement is the defect's own, and reaches too far for this cell.", "The study goes on without counting those runs of the defect, so none of the numbers below is settled. As the Fermi level rises through the gap, the defect's charge goes from +1 to −1, then −2, then −3. (+1/−1) lies 0.84 eV above the valence-band top and 1.91 eV below the conduction-band bottom. It takes more than one electron at once, but there the charge 0 lies 0.03 eV higher, so near that a negative U isn't shown. (−1/−2) lies 2.00 eV above the valence-band top and 0.75 eV below the conduction-band bottom. (−2/−3) lies 2.03 eV above the valence-band top and 0.72 eV below the conduction-band bottom.", "At a charge of +1, it has 2 S at 2.06 to 2.13 Å, where B had 3 S at 1.94 Å and 1 Se at 2.12 Å (of which 1 Se is now 3.09 Å away and 1 S is now 3.02 Å away), and lies 1.1 Å off the site, and one S atom has moved 1.5 Å away from the defect's site, and one S and one Se have formed a bond of 2.27 Å. At a charge of −1, it has 2 S at 2.03 to 2.12 Å, where B had 3 S at 1.94 Å and 1 Se at 2.12 Å (of which 1 Se is now 3.29 Å away and 1 S is now 2.65 Å away), and lies 1.2 Å off the site, and one S atom has moved 0.8 Å away from the defect's site. At a charge of −2, with one unpaired electron and 46% of the atoms' spin on two S, it has 1 Se at 2.25 Å, 1 S at 2.39 Å and 2 Ag at 2.62 to 2.72 Å, where B had 3 S at 1.94 Å and 1 Se at 2.12 Å (of which 2 S are now 3.01 to 3.12 Å away), and lies 1.4 Å off the site, and one Ag atom has moved 0.8 Å towards the defect's site. At a charge of −3, it has 1 Se at 2.19 Å, 1 S at 2.46 Å and 2 Ag at 2.61 to 2.64 Å, where B had 3 S at 1.94 Å and 1 Se at 2.12 Å (of which 2 S are now 3.17 Å away), and lies 1.5 Å off the site, and one Se atom has moved 0.9 Å away from the defect's site.", "Formation energy, not settled: 1.75 eV with the Fermi level in mid-gap (1.45 eV at the valence-band top and −1.09 eV at the conduction-band bottom), under the conditions of growth that favour the defect most, with chemical potentials, counted from the elements at 0 K, of −0.25 eV for S and −0.87 eV for B, in equilibrium with solid B₂S₃ from our own calculations and solid BS₂. Under the conditions that favour it least, it costs 0.82 eV more. Where the energy is below zero, the defect would form until it had moved the Fermi level. These energies put the crystal 83 meV per atom above its competing phases of other formulas, so it is taken as level with them, which narrows the chemical potentials' range or fixes them.", "At a charge of +1 the defect can capture an electron from the conduction-band bottom, which frees 1.88 eV. Its luminescence isn't settled, since its levels aren't, so these numbers are only for information. The atoms then move, by 9.9 amu^½ Å in mass-weighted distance, and give 0.83 eV to phonons, so the emission peaks at 1.06 eV. Of that relaxation, 0.06 eV is the correction for the cell's size, mostly for the ions' polarisation beyond it. The motion and its forces are only those within the cell. By the forces that set off that motion, the phonons' mean energy is 35 meV, and so the Huang–Rhys factor is 24. That makes the band 0.40 eV wide at half its height in the cold, and 0.52 eV at 300 K. The two states' parabolas cross 0.34 eV up, which is the classical barrier to capture without light. Any error in HSE06's gap passes into these energies. This capture is at the level (+1/0), 0.86 eV above the valence-band top and 1.88 eV below the conduction-band bottom. That isn't among the levels above, since the state at a charge of 0 misses being stable by 0.03 eV where it comes nearest. In that state, with one unpaired electron and 43% of the atoms' spin on two S, it has 2 S at 2.04 to 2.12 Å, where B had 3 S at 1.94 Å and 1 Se at 2.12 Å (of which 1 Se is now 3.19 Å away and 1 S is now 2.59 Å away), and lies 1.1 Å off the site, and 2 S atoms have moved 0.7 Å away from the defect's site.", "At a charge of 0, −2 and −3 at least one starting structure didn't settle, or rearranged the whole cell, and is left out.", "These further numbers aren't settled. Another state at a charge of −2 isn't counted, since the whole cell rearranged. If it is counted, then by r²SCAN's own states, at +3, +2, +1, 0, −1, −2 and −3, (−1/−2) lies 1.05 eV below the conduction-band bottom, and (−2/−3) lies 0.42 eV below the conduction-band bottom."], "on_the_method": {"known_error": "This sort of defect wasn't checked systematically, but donors' levels deeper than 0.1 eV were 0.4 eV from measured ones on average, and anion vacancies' 0.6 eV; formation energies were 0.5 eV off for Schottky and Frenkel pairs, nearly all in halides, and a like calculation of neutral oxygen vacancies was 0.8 eV off."}}, "run_times": {"this_property": ["Our DFT code, r²SCAN single point (8 atoms, 72 k-points): 8 s on 4 vCPUs (Intel Xeon).", "Our DFT code, HSE06 single point with band energies (8 atoms, 75 k-points, bands at 6 k-points): 50 s on 16 vCPUs (Intel Xeon).", "Our DFT code, r²SCAN single point with band energies (8 atoms, 135 k-points, bands at 4 k-points): 12 s on 4 vCPUs (Intel Xeon).", "Our DFT code, r²SCAN DFPT Γ-point phonons, permittivity and Born charges with their ground state (8 atoms, 120 k-points, further k-points of its own for the field's response): 37 s on 16 vCPUs (AMD EPYC).", "pydefect, finite-size charge corrections, 40 runs: 1 to 3 s each on 4 vCPUs, summing to 80 s.", "Its runs, timed or not, include those on the perfect crystal, and any on an element, but not those behind its hull of competing phases."]}}